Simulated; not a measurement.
{"formula": "SrNi(CN)4·5H2O", "space_group": "C2/m", "property": "electric field gradients and quadrupole couplings", "method": {"name": "r²SCAN+rVV10", "program": "our DFT code", "known_error": "In our tests on 74 crystals, 83 quadrupole couplings of various elements lay typically 10% from the measured ones, and within 25% four times in five, though small ones can be far off."}, "notes": ["The gradients are for atoms at rest. Vzz is the tensor's principal value of largest size. A coupling is the size of eQVzz/h, for the isotope's tabulated quadrupole moment Q (Stone, IAEA, INDC(NDS)-0833, 2021). A site's number counts its element's sites in the structure's order.", "Our tests had no ²H, and no ¹⁴N in a molecule. Where water or a CH₃, NH₃ or NH₄ group turns, a measured coupling is an average, and can be far smaller.", "The remaining notes are on the crystal's structure and ground state.", "The gap in r²SCAN+rVV10 is typically 20 to 30% too narrow, by our tests."], "caution": "Some of these results are doubtful; see the notes after them.", "structure": {"cell": {"a": 10.314, "b": 15.148, "c": 6.833, "beta": 97.12}, "sites": [["Sr", "4g", 0, 0.3716, 0], ["Ni", "2a", 0, 0, 0], ["Ni", "2c", 0, 0, 0.5], ["C", "4g", 0, 0.1208, 0], ["C", "4h", 0, 0.121, 0.5], ["C", "4i", 0.1733, 0, 0.9656], ["C", "4i", 0.173, 0, 0.4743], ["O", "4i", 0.4934, 0, 0.2515], ["O", "8j", 0.1533, 0.3193, 0.3156], ["O", "8j", 0.188, 0.3232, 0.802], ["N", "4g", 0, 0.1975, 0], ["N", "4h", 0, 0.1978, 0.5], ["N", "4i", 0.2845, 0, 0.9509], ["N", "4i", 0.2849, 0, 0.4654], ["H", "4i", 0.4165, 0, 0.3229], ["H", "4i", 0.4297, 0, 0.6495], ["H", "8j", 0.1024, 0.2789, 0.3889], ["H", "8j", 0.1901, 0.3619, 0.4125], ["H", "8j", 0.2157, 0.2641, 0.7692], ["H", "8j", 0.2307, 0.1465, 0.1574]], "relaxed_in": "r²SCAN+rVV10", "starting_structure": "a calculated one from the Open Quantum Materials Database"}, "values": {"sites": {"Sr": {"Vzz_1e21_V_per_m2": 3.62, "asymmetry": 0.17, "isotope": "87Sr", "quadrupole_coupling_size_MHz": 26.7, "highest_NQR_line_MHz": 4.44}, "Ni1": {"Vzz_1e21_V_per_m2": -3.76, "asymmetry": 0.09, "isotope": "61Ni", "quadrupole_coupling_size_MHz": 14.7, "highest_NQR_line_MHz": 7.37}, "Ni2": {"Vzz_1e21_V_per_m2": -3.89, "asymmetry": 0.09, "isotope": "61Ni", "quadrupole_coupling_size_MHz": 15.2, "highest_NQR_line_MHz": 7.63}, "C1": {"Vzz_1e21_V_per_m2": -5.54, "asymmetry": 0.09}, "C2": {"Vzz_1e21_V_per_m2": -5.67, "asymmetry": 0.17}, "C3": {"Vzz_1e21_V_per_m2": -5.74, "asymmetry": 0.17}, "C4": {"Vzz_1e21_V_per_m2": -6.0, "asymmetry": 0.07}, "O1": {"Vzz_1e21_V_per_m2": -12.6, "asymmetry": 0.88, "isotope": "17O", "quadrupole_coupling_size_MHz": 7.79, "highest_NQR_line_MHz": 2.1}, "O2": {"Vzz_1e21_V_per_m2": -13.6, "asymmetry": 0.84, "isotope": "17O", "quadrupole_coupling_size_MHz": 8.44, "highest_NQR_line_MHz": 2.29}, "O3": {"Vzz_1e21_V_per_m2": -15.0, "asymmetry": 0.77, "isotope": "17O", "quadrupole_coupling_size_MHz": 9.28, "highest_NQR_line_MHz": 2.55}, "N1": {"Vzz_1e21_V_per_m2": -7.42, "asymmetry": 0.19, "Vzz_axis": "along b (towards a neighbouring C)", "isotope": "14N", "quadrupole_coupling_size_MHz": 3.67, "highest_NQR_line_MHz": 2.93}, "N2": {"Vzz_1e21_V_per_m2": -6.82, "asymmetry": 0.14, "Vzz_axis": "along b (towards a neighbouring C)", "isotope": "14N", "quadrupole_coupling_size_MHz": 3.37, "highest_NQR_line_MHz": 2.65}, "N3": {"Vzz_1e21_V_per_m2": -7.27, "asymmetry": 0.16, "Vzz_axis": "towards a neighbouring C", "isotope": "14N", "quadrupole_coupling_size_MHz": 3.59, "highest_NQR_line_MHz": 2.84}, "N4": {"Vzz_1e21_V_per_m2": -6.39, "asymmetry": 0.08, "Vzz_axis": "along a (towards a neighbouring C)", "isotope": "14N", "quadrupole_coupling_size_MHz": 3.16, "highest_NQR_line_MHz": 2.43}, "H1": {"Vzz_1e21_V_per_m2": 3.37, "asymmetry": 0.13, "isotope": "2H", "quadrupole_coupling_size_MHz": 0.233, "highest_NQR_line_MHz": 0.182}, "H2": {"Vzz_1e21_V_per_m2": 3.61, "asymmetry": 0.11, "isotope": "2H", "quadrupole_coupling_size_MHz": 0.249, "highest_NQR_line_MHz": 0.194}, "H3": {"Vzz_1e21_V_per_m2": 3.4, "asymmetry": 0.12, "isotope": "2H", "quadrupole_coupling_size_MHz": 0.235, "highest_NQR_line_MHz": 0.183}, "H4": {"Vzz_1e21_V_per_m2": 4.12, "asymmetry": 0.09, "isotope": "2H", "quadrupole_coupling_size_MHz": 0.285, "highest_NQR_line_MHz": 0.22}, "H5": {"Vzz_1e21_V_per_m2": 3.79, "asymmetry": 0.12, "isotope": "2H", "quadrupole_coupling_size_MHz": 0.262, "highest_NQR_line_MHz": 0.205}, "H6": {"Vzz_1e21_V_per_m2": 4.29, "asymmetry": 0.11, "isotope": "2H", "quadrupole_coupling_size_MHz": 0.296, "highest_NQR_line_MHz": 0.23}}}, "ground_state": {"method": "r²SCAN+rVV10", "program": "our DFT code", "energy_above_hull_meV_per_atom": 178, "magnetic_order": "none"}, "notes_on_the_results": {"notes": ["By Löwdin's projections, N1's p orbital along the axis of Vzz holds 1.46 electrons, and the two across it 1.17 each on average; N2's p orbital along the axis of Vzz holds 1.45 electrons, and the two across it 1.19 each on average; N3's p orbital along the axis of Vzz holds 1.45 electrons, and the two across it 1.18 each on average. These counts move charge from anions to cations, so they compare only between sites with like neighbours, and to about 0.03 electron. In our tests such counts followed large changes of a gradient, but not always those of about 10%.", "The gradient at Ni1 and Ni2 is less sure than the known error says. In our repeats of gradients over 0.3 × 10²¹ V/m² that passed our other checks, our DFT code's and VASP's sizes differed by over a quarter at 17 of 48 sites of Ni and 12 of 44 of Ir, against 4% of all others.", "Where the asymmetry is near 1, Vzz's sign and axis say little."]}, "run_times": {"this_property": ["Our DFT code, r²SCAN+rVV10 single point with electric field gradients (50 atoms, 80 k-points): 23 s on 16 vCPUs (AMD EPYC).", "Our DFT code, r²SCAN+rVV10 single point (50 atoms, 80 k-points): 32 s on 16 vCPUs (AMD EPYC).", "Together these used 15 vCPU-minutes."]}}